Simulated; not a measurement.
{"formula": "Nb2WMn", "space_group": "Fm-3m", "property": "Bader charges", "method": {"name": "r²SCAN, with Bader's analysis of the density", "program": "our DFT code", "known_error": "In our tests on over 100 crystals, our DFT code's and VASP's mean charges of an element differed by 0.01 e in the median, and by about 0.3 e at most, in perchlorates, where our DFT code's match a calculation with all the electrons."}, "notes": ["A Bader charge is not an oxidation state: in a salt it's usually smaller, and in an alloy it also counts how the atoms share the space.", "Our own script averages the atoms' charges, and gives any maximum of the density on a bond between two like atoms of a non-metal or metalloid to those atoms.", "Electrons between the atoms, as in an electride, count as an atom's unless the density has a maximum there.", "The values leave out spin–orbit coupling.", "The remaining notes are on the crystal's structure and ground state.", "r²SCAN can give a metal moments that are too large, or that the real one lacks, and can choose the wrong order."], "structure": {"cell": {"a": 6.365}, "sites": [["Nb", "8c", 0.25, 0.25, 0.25], ["W", "4a", 0, 0, 0], ["Mn", "4b", 0.5, 0.5, 0.5]], "relaxed_in": "r²SCAN", "starting_structure": "a calculated one from the Alexandria database"}, "values": {"mean_charges_e": {"Nb": 0.61, "W": -1.02, "Mn": -0.2}, "mean_basin_volumes_Å3": {"Nb": 15.1, "W": 20.5, "Mn": 13.8}}, "ground_state": {"method": "r²SCAN", "program": "our DFT code", "energy_above_hull_meV_per_atom": 97, "magnetic_order": "antiferromagnetic"}, "repeats": [{"of": "Bader's analysis", "report": ["The program critic2 divided VASP's r²SCAN density of our DFT code's structure among the atoms by Bader's method.", "Bader charges, in e, as each element's mean: Nb +0.61, W −1.00 and Mn −0.21."]}], "run_times": {"this_property": ["Our DFT code, r²SCAN single point with Bader charges (8 atoms, 1,728 k-points, spin-polarised): 31 s on 16 vCPUs (Intel Xeon)."]}}